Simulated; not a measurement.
{"subject": "Diffusion of one Sn adatom on Ge(100)-(2×1), with one H on each dimer atom", "series": ["Adatoms on Ge(100)-(2×1), with one H on each dimer atom, in which the adatom changes"], "substrate": "The cell has Ge₅₆H₂₄ and one adatom, in 11.31 × 11.31 Å at 90°, and is 26.2 Å high. The slab was cut from the bulk crystal, with 7 atomic layers and an H-capped back. The lowest 2 layers and their H are held. Its lattice constants are r²SCAN+rVV10's. The clean slab was relaxed in each semilocal method, also from one random shake, which found nothing lower by over 0.02 eV.", "method": {"r²SCAN+rVV10": "Plane-wave PAW in the DFT code, with a cutoff of 510 eV (the middle of a smooth one), 2 × 2 k-points shifted off Γ, Gaussian smearing of 0.01 eV extrapolated to zero, and a dipole correction. Spin is collinear, with a free moment. Each site and saddle is converged to 0.03 eV/Å on DFT's own forces, and each saddle's DFT curvature along its path is negative or nearly zero, unless a doubt says otherwise. Forces had an SCF tolerance of 1e-6 eV an atom, which is looser than the default. Each energy had the default, and the program's search for lower electronic states.", "rev-vdW-DF2": "Converged in the same way in the same cell, with a cutoff of 510 eV. Its points began at r²SCAN+rVV10's, and it had no search of its own for other sites or paths.", "PBEsol": "Converged in the same way in the same cell, with a cutoff of 510 eV. Its points began at r²SCAN+rVV10's, and it had no search of its own for other sites or paths.", "HSE06+D3(BJ)": "Single points on r²SCAN+rVV10's structures, at 510 eV, with the search for lower electronic states. D3 has its published weights, under which its coefficients can jump along a path, so the barriers are HSE06's without it. Only each route's highest saddle was repeated.", "search": "The learned potential PET-MAD-S v1.6.0, corrected to this case's 280 r²SCAN+rVV10 points, proposed the structures. From 16 unlike places it found 16 sites and traced 55 paths between sites. Exchange with the surface's atoms isn't covered. Every energy here is DFT's, but which sites a saddle joins, and the stability of each point in other directions, rest on that corrected potential. Two uncorrected potentials also relaxed starts on and between the surface's caps. DFT tried 4 proposals of theirs, which gave no site under the lowest until then. One more round let routes stop at minima beneath the surface that lie above the lowest site, and gave no clearly lower route on the corrected potential.", "left_out": "The energies have no zero-point or thermal part, and no spin–orbit coupling. The cell is neutral, and the surface has no defects but those named."}, "known_errors": ["Against 87 measured barriers on flat faces, mostly of metals, r²SCAN+rVV10's median error is 26% (0.08 eV), more often too high than too low, which misses our mark of 20%. Between cases that share an adatom or a substrate and differ by over 0.1 eV, it has the right order in 169 of 186 pairs, with a mean error of 47% of the mean difference. The measurements have errors too, and those of different laboratories sometimes differ severalfold. Only 9 of them aren't on metals (Ge(001), Si(001), TiO2(110), graphene), and there the median error is 31% (0.09 eV), or 26% in PBEsol.", "Against 26 measured adsorption energies of metal atoms, nearly all on metals, r²SCAN+rVV10's median error is 26% (0.53 eV; always guessing the measured median gives 15%), and it binds too strongly in 21. That misses our mark of 10%.", "A harder search from other starts, begun on another potential, was made for 19 random cases of this sort (4 slower ones, on the less symmetric faces above all, had not ended, and may do worse). It changed 1 of 18 barriers by over 0.03 eV (+0.12 eV), and 3 more had a value in only one of the searches. Rearranged structures are only met by chance, and it met one over 0.1 eV below the usual search's lowest in 4 of those cases. In one its lowest site was 0.1 eV (3%) lower.", "Thicker or wider slabs of this sort weren't tried with an adatom."], "meanings": "An adsorption energy is from the clean slab and the free atom, and is negative where the atom binds. A barrier for hopping is the highest saddle on the lowest route that was found from the adatom's lowest site to a copy of it, less that site's energy. A structure counts as rearranged, and not as a site, if an atom of the slab has left its place, or if the adatom lies over 2 Å below where it would touch the slab from above (by covalent radii). Hydrogen isn't counted in that height, and at a site the hydrogens may have turned, and one may have left its atom, by up to 4.2 Å.", "doubts": ["Some of these results are doubtful; see the notes after them."], "energies_eV": {"barrier for hopping, in the easiest direction": {"r²SCAN+rVV10": 1.454, "rev-vdW-DF2": 1.272, "PBEsol": 1.16, "HSE06": 1.48}, "barrier for hopping, in any other direction": {"r²SCAN+rVV10": 1.46, "rev-vdW-DF2": 1.366, "PBEsol": 1.192, "HSE06": 1.557}, "adsorption energy": {"r²SCAN+rVV10": -2.393, "rev-vdW-DF2": -2.43, "PBEsol": -2.506, "HSE06+D3(BJ)": -2.534}, "adsorption energy in a structure with a surface bond to H opened": {"r²SCAN+rVV10": -2.026, "rev-vdW-DF2": -2.114, "PBEsol": -2.258}}, "agreement_between_methods": ["The barrier for hopping spans 0.320 eV among these 4 methods, or 24% of their mean size.", "The adsorption energy spans 0.141 eV among these 4 methods, or 6% of their mean size.", "The adsorption energy in a structure with a surface bond to H opened spans 0.232 eV among these 3 methods, or 11% of their mean size.", "They agree on the sign of each energy that more than one of them gives."], "rates_per_second": {"about": "At 25, 100, 250 and 400 °C, for crossing one copy of that saddle from the site that its barrier counts from, by transition-state theory with no tunnelling or recrossing. The prefactors haven't been checked against measurements, and an error of 0.1 eV in a barrier changes a rate 49-fold at 25 °C and 5.6-fold at 400 °C.", "hopping, in the easiest direction": {"prefactor": "6.2e12, 7.8e12, 1.1e13, 1.4e13 (assumed to be kT/h, so these rates may be tenfold off or more)", "r²SCAN+rVV10": "1.6e-12, 1.8e-7, 1.1e-1, 1.8e2", "rev-vdW-DF2": "2.0e-9, 5.1e-5, 6.1e0, 4.2e3", "PBEsol": "1.5e-7, 1.7e-3, 7.3e1, 2.9e4", "HSE06": "6.0e-13, 8.0e-8, 6.0e-2, 1.2e2", "fastest_over_slowest": "2.6e5, 2.1e4, 1.2e3, 2.5e2"}, "hopping, in any other direction": {"prefactor": "6.2e12, 7.8e12, 1.1e13, 1.4e13 (assumed to be kT/h, so these rates may be tenfold off or more)", "r²SCAN+rVV10": "1.3e-12, 1.5e-7, 9.4e-2, 1.6e2", "rev-vdW-DF2": "5.0e-11, 2.8e-6, 7.6e-1, 8.3e2", "PBEsol": "4.4e-8, 6.2e-4, 3.6e1, 1.7e4", "HSE06": "3.0e-14, 7.3e-9, 1.1e-2, 3.1e1", "fastest_over_slowest": "1.5e6, 8.5e4, 3.3e3, 5.4e2"}}, "routes_in_r²SCAN+rVV10": {"barrier for hopping, in the easiest direction": "The route runs along the dimer rows. On the corrected potential the route has 8 moves, of 1.1, 0.1, 2.6, 0.4, 0.1, 0.9, 0.4 and 2.5 Å, and advances by (2.8, 2.8) Å. A move of under 0.3 Å is the surface's own rearrangement, such as a dimer's flip.", "barrier for hopping, in any other direction": "The route runs across the dimer rows. On the corrected potential the route has 10 moves, of 1.1, 2.3, 1.0, 1.6, 1.4, 1.4, 1.6, 1.0, 2.3 and 1.1 Å, and advances by (5.6, -5.6) Å. At its highest saddle it is mostly the surface's atoms that move."}, "sites_and_saddles_in_r²SCAN+rVV10": {"lowest site": {"nearest_neighbours_A": "2 Ge at 2.65", "height_over_the_clean_slab's_outermost_atom_A": 0.37, "most_displaced_atom_of_the_slab": "H, by 1.66 Å, with its neighbours 1 Ge at 1.55 Å", "adatom's_Bader_charge_e": 0.46, "adatom's_Hirshfeld_moment_muB": 0.0, "highest_filled_and_lowest_empty_level_at_the_sampled_k_points_from_the_vacuum_eV": {"r²SCAN+rVV10": [-4.8, -3.96], "HSE06+D3(BJ)": [-4.95, -3.75]}, "atoms_around_the_adatom_A": "Sn 0.00 0.00 0.00; Ge 0.79 -1.93 -1.63; Ge -1.93 0.79 -1.63; H -2.88 1.82 -0.97; H 1.82 -2.88 -0.98; H 3.53 1.01 -0.38; H 1.01 3.54 -0.38; Ge 2.21 -0.52 -3.08; Ge -0.52 2.21 -3.08; Ge 3.15 1.38 -1.82; Ge 1.37 3.15 -1.82"}, "saddle of the hop in the easiest direction": {"energy_over_the_lowest_site_eV": 1.454, "nearest_neighbours_A": "1 H at 2.13, 1 Ge at 2.70, 1 H at 2.71, 1 Ge at 2.81, 1 Ge at 3.08", "height_over_the_clean_slab's_outermost_atom_A": 0.24, "most_displaced_atom_of_the_slab": "H, by 0.63 Å", "adatom's_Bader_charge_e": 0.32, "adatom's_Hirshfeld_moment_muB": 0.0, "highest_filled_and_lowest_empty_level_at_the_sampled_k_points_from_the_vacuum_eV": {"r²SCAN+rVV10": [-4.23, -3.46], "HSE06+D3(BJ)": [-4.3, -3.26]}, "adatom's_rough_share_of_the_motion_along_the_path": 0.22, "atoms_around_the_adatom_A": "Sn 0.00 0.00 0.00; H -1.47 -1.47 -0.45; Ge -0.45 -2.13 -1.60; H 2.27 1.46 -0.24; Ge 0.34 0.01 -2.79; Ge 2.45 0.86 -1.66"}, "saddle of the hop in another direction": {"energy_over_the_lowest_site_eV": 1.46, "nearest_neighbours_A": "1 Ge at 2.79, 1 Ge at 2.90", "height_over_the_clean_slab's_outermost_atom_A": -0.5, "most_displaced_atom_of_the_slab": "H, by 0.86 Å", "adatom's_Bader_charge_e": 0.2, "adatom's_Hirshfeld_moment_muB": 1.02, "cell's_moment_muB": 2.0, "highest_filled_and_lowest_empty_level_at_the_sampled_k_points_from_the_vacuum_eV": {"r²SCAN+rVV10": [-4.22, -3.77], "HSE06+D3(BJ)": [-4.3, -3.58]}, "adatom's_rough_share_of_the_motion_along_the_path": 0.19, "atoms_around_the_adatom_A": "Sn 0.00 0.00 0.00; Ge 1.82 -0.51 -2.06; Ge 0.83 -2.67 -0.77; H -2.73 1.13 0.53; H 0.42 -2.90 0.71; Ge -1.15 2.38 -2.16; Ge -3.07 1.48 -0.93; H 3.44 0.79 0.55; Ge 0.36 0.94 -3.51; Ge 3.79 0.39 -0.90; H 0.19 3.90 0.52"}, "other site 1": {"energy_over_the_lowest_site_eV": 1.323, "nearest_neighbours_A": "2 Ge at 2.78, 1 Ge at 2.82, 2 H at 2.98, 2 Ge at 3.07", "height_over_the_clean_slab's_outermost_atom_A": -1.29, "most_displaced_atom_of_the_slab": "Ge, by 0.25 Å", "adatom's_Bader_charge_e": 0.3, "adatom's_Hirshfeld_moment_muB": 0.0, "highest_filled_and_lowest_empty_level_at_the_sampled_k_points_from_the_vacuum_eV": {"r²SCAN+rVV10": [-4.17, -3.53]}, "atoms_around_the_adatom_A": "Sn 0.00 0.00 0.00; Ge 2.38 -0.74 -1.24; Ge -0.74 2.38 -1.24; Ge 0.61 0.61 -2.68; H -2.47 0.99 1.35; H 0.99 -2.47 1.35; Ge -2.75 1.37 -0.12; Ge 1.37 -2.75 -0.12; Ge -3.54 -0.56 -1.42; Ge -0.56 -3.54 -1.42; Ge -2.07 -2.07 -2.72; H 0.54 3.88 1.40; H 3.88 0.54 1.40"}, "other site 2": {"energy_over_the_lowest_site_eV": 1.373, "nearest_neighbours_A": "1 H at 2.65, 1 H at 2.66, 1 Ge at 3.14, 1 Ge at 3.15, 1 Ge at 3.21, 1 Ge at 3.22, 1 Ge at 3.69", "height_over_the_clean_slab's_outermost_atom_A": -0.44, "most_displaced_atom_of_the_slab": "H, by 0.16 Å", "adatom's_Bader_charge_e": 0.2, "adatom's_Hirshfeld_moment_muB": 1.14, "cell's_moment_muB": 2.0, "highest_filled_and_lowest_empty_level_at_the_sampled_k_points_from_the_vacuum_eV": {"r²SCAN+rVV10": [-4.1, -3.69]}, "atoms_around_the_adatom_A": "Sn 0.00 0.00 0.00; H -0.88 2.45 0.48; H 2.46 -0.89 0.48; Ge -2.12 0.80 -2.17; Ge 0.81 -2.13 -2.18; Ge -1.23 2.79 -1.00; Ge 2.79 -1.24 -1.00; Ge -0.67 -0.67 -3.56; H -3.69 -0.53 0.48; H -0.52 -3.70 0.48; Ge -4.04 -0.14 -0.97; Ge -0.13 -4.05 -0.97"}, "structure with a surface bond to H opened": {"found": "Apart from the search, by a relaxation that began with the atom inside such a bond. Here one Ge–H bond has gone from 1.54 to 3.11 Å, with that H 1.78 Å from the adatom. Any other method relaxed this structure.", "nearest_neighbours_A": "1 H at 1.78, 1 H at 2.26, 1 Ge at 2.68, 1 Ge at 3.06", "height_over_the_clean_slab's_outermost_atom_A": 1.1, "most_displaced_atom_of_the_slab": "H, by 2.54 Å, with its neighbours 1 Sn at 1.78 Å", "adatom's_Hirshfeld_moment_muB": 0.0, "atoms_around_the_adatom_A": "Sn 0.00 0.00 0.00; H 1.35 1.16 -0.15; H 1.40 -1.35 -1.16; Ge -0.72 0.82 -2.44; Ge 1.07 -0.97 -2.69; H -3.85 -1.72 -1.09"}}, "clean_surface": {"band_edges_on_a_Γ_centred_2x2_mesh_from_the_vacuum_eV": {"r²SCAN+rVV10": [-4.9, -3.54], "HSE06+D3(BJ)": [-5.07, -3.34]}, "the_same_at_the_k_points_of_the_adatom's_runs,_which_can_miss_the_edges": {"r²SCAN+rVV10": [-4.93, -3.54], "HSE06+D3(BJ)": [-5.11, -3.32]}}, "free_atom": {"moment_muB": {"r²SCAN+rVV10": 2.0, "rev-vdW-DF2": 2.0, "PBEsol": 2.0, "HSE06+D3(BJ)": 2.0}, "has_fractional_occupations_in": ["rev-vdW-DF2", "PBEsol"]}, "notes_on_the_results": {"doubts": ["The search's lowest site opens no bond of the surface's caps. A separate start, with the atom inside one of the surface's bonds to H, ended with one Ge–H bond open, 0.37 eV higher in r²SCAN+rVV10. That is only a local minimum, and other such structures, which can be far lower, weren't sought.", "The search in r²SCAN+rVV10 ended with a site or path that DFT hadn't converged and that might change a barrier.", "r²SCAN+rVV10 converged on a lower saddle than the one given, which the search's last paths don't include, so it may have missed a lower route.", "In r²SCAN+rVV10 and HSE06+D3(BJ) the spin differs between a site and its saddle. The barrier assumes that it changes freely, and a crossing of the two states elsewhere on the path could lie higher."]}, "run_times": ["r²SCAN+rVV10 relaxation of a clean slab (80 atoms): 104 s on 16 vCPUs (AMD EPYC).", "search for sites and paths on the learned potential PET-MAD-S v1.6.0 (81 atoms): 1,048 s on 8 vCPUs (AMD EPYC).", "r²SCAN+rVV10 single points that steer the search in the DFT code, 65 runs (81 atoms): 13 to 34 s each on one H100.", "search for sites and paths on the learned potential PET-MAD-S v1.6.0, corrected to the DFT points so far, 13 runs (81 atoms): 1,506 to 4,394 s each on 16 vCPUs (AMD EPYC, Intel Xeon).", "r²SCAN+rVV10 points that settle a minimum, and its search for lower states, in the DFT code, 5 runs (81 atoms): 34 to 68 s each on one H100.", "r²SCAN+rVV10 points that settle a saddle, and its search for lower states, in the DFT code, 24 runs (81 atoms): 43 to 233 s each on one H100.", "search for sites between the caps, on the learned potential PET-MAD-S v1.6.0 (81 atoms): 83 s on 16 vCPUs (AMD EPYC).", "search for sites between the caps, on the learned potential PET-OMat-S v1.0.0 (81 atoms): 32 s on 16 vCPUs (Intel Xeon).", "r²SCAN+rVV10 single point of a clean slab, with the search for lower states, in the DFT code (80 atoms): 138 s on 16 vCPUs (AMD EPYC).", "r²SCAN+rVV10 states of a free atom in the DFT code (1 atoms): 259 s on 8 vCPUs (AMD EPYC).", "r²SCAN+rVV10 single point of a clean slab, for its band edges, in the DFT code (80 atoms): 9 s on one H200.", "rev-vdW-DF2 relaxation of a clean slab, 2 runs (80 atoms): 44 to 374 s each on 16 vCPUs (AMD EPYC 9755, Intel Xeon 6975P-C).", "rev-vdW-DF2 points that settle a minimum, and its search for lower states, in the DFT code, 2 runs (81 atoms): 29 to 32 s each on one H100.", "PBEsol relaxation of a clean slab, 2 runs (80 atoms): 28 to 129 s each on 16 vCPUs (Intel Xeon).", "PBEsol points that settle a minimum, and its search for lower states, in the DFT code, 2 runs (81 atoms): 23 to 33 s each on one H100.", "rev-vdW-DF2 single point of a clean slab, with the search for lower states, in the DFT code (80 atoms): 160 s on 16 vCPUs (AMD EPYC).", "rev-vdW-DF2 states of a free atom in the DFT code (1 atoms): 86 s on 8 vCPUs (AMD EPYC).", "rev-vdW-DF2 points that settle a saddle, and its search for lower states, in the DFT code, 2 runs (81 atoms): 39 to 88 s each on one H100.", "PBEsol single point of a clean slab, with the search for lower states, in the DFT code (80 atoms): 98 s on 16 vCPUs (Intel Xeon).", "PBEsol states of a free atom in the DFT code (1 atoms): 78 s on 8 vCPUs (AMD EPYC).", "PBEsol points that settle a saddle, and its search for lower states, in the DFT code, 2 runs (81 atoms): 35 to 88 s each on one H100.", "HSE06+D3(BJ) single point of a clean slab, with the search for lower states, in the DFT code (80 atoms): 1,901 s on 32 vCPUs (AMD EPYC 9755).", "HSE06+D3(BJ) states of a free atom in the DFT code (1 atoms): 126 s on 8 vCPUs (AMD EPYC).", "HSE06+D3(BJ) single point of a clean slab, for its band edges, in the DFT code (80 atoms): 112 s on 32 vCPUs (AMD EPYC 9755).", "HSE06+D3(BJ) single points, with the search for lower states, in the DFT code (81 atoms): 112 s on one H100."]}